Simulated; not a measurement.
{"material": "amorphous In₆₃Ge₂₈Sn₉ oxide", "family": "amorphous oxide semiconductors", "design": {"base": "In", "second": "Sn", "second_percent": 9, "third": "Ge", "third_percent": 28, "fourth": null, "fourth_percent": 0}, "nominal_atomic_percent": {"Ge": 10.43, "In": 23.46, "O": 62.76, "Sn": 3.35}, "method": "One cell of this glass, which learned potentials quenched from the melt and DFT then relaxed. One cell's values scatter about the glass's. Springs kept the hot anions from pairing. So fast a quench leaves more disorder than a real glass has, and the composition may really crystallise or unmix. VASP then calculated the cells in r²SCAN+rVV10 at one k-point, without spin. A cell counts as relaxed if no force is over 0.15 eV/Å. A learned potential proposes how the ions follow a strain or a field, and directions in which it slides are pinned. That can leave one cell's modulus a fifth too high. The moduli are Voigt's averages, an upper bound. Neighbours are counted within 1.32 times the cation's usual distance to its three nearest anions, and their means are over the cations. The mean bond length averages each kind of bond's median. The formation energy is from the elements' crystals and molecules, whose runs had their own cutoff and k-meshes, with no correction. The electrons' responses are plain r²SCAN's. ε∞ is from our DFT code, by perturbation theory on a 3×3×3 mesh, with the cells as VASP had relaxed them. The ions' part of κ is VASP's, with Born charges from a finite field at one k-point. The spectrum is VASP's, of independent electrons on a 3×3×3 mesh, with the empty bands raised by HSE06's shift. Tauc's line is fitted where α is 30,000 to 200,000 per cm, and no gap is given where it ends well below the cells' lowest transitions. The index is at 633 nm, from our DFT code's ε∞, with that spectrum's dispersion.", "check_against_measurements": {"summary": "Against measurements on dense films and bulk glasses of oxides and oxynitrides, this method's mean error, and its root-mean-square error in a change, were: density 1% low and 5% (45 cases); Young's modulus 18% low and 21% (29 cases); index 1% high and 3% (34 cases); dielectric constant κ 3% low and 37% (76 cases); Tauc gap 13% low and 23% (31 cases, and 1 with no value). Over amorphous materials of all sorts, they were 1% high and 2% for 50 bond lengths, and 1% high and 13% for 53 coordination numbers. No formation energy or thermal conductivity was compared. Those cases had ε∞ from VASP's finite field at one k-point, so the index and κ with our DFT code's ε∞ haven't been compared with measurements.", "properties": {"density": {"bar": "met", "least_change_taken_as_resolved": "12%"}, "Young's modulus": {"bar": "missed, with an error in a change of 21% (23% among films), against a bar of 11% and 64% for predicting no change", "least_change_taken_as_resolved": "26%"}, "refractive index": {"bar": "missed, with an error in a change of 4.1% among films, against a bar of 3.5% and 19% for predicting no change", "least_change_taken_as_resolved": "7%"}, "dielectric constant κ": {"bar": "missed, with an error in a change of 37% (45% among films), against a bar of 15% and 90% for predicting no change", "least_change_taken_as_resolved": "57%"}, "mean bond length": {"bar": "missed, with an error in a change of 2.7% among films, against a bar of 2% and 22% for predicting no change", "least_change_taken_as_resolved": "4%"}, "mean coordination number": {"bar": "missed, with an error in a change of 13% (15% among films), against a bar of 10% and 69% for predicting no change", "least_change_taken_as_resolved": "17%"}}}, "atoms_in_the_cell": {"Ge": 10, "In": 24, "O": 64, "Sn": 4}, "density_g_per_cm3": 6.245, "youngs_modulus_gpa": 104.887, "mean_coordination": 5.447, "mean_bond_length_angstrom": 2.079, "formation_energy_ev_per_atom": -1.776, "static_dielectric_constant": 13.696, "refractive_index": 2.071, "bulk_modulus_gpa": 101.52, "shear_modulus_gpa": 39.496, "electronic_dielectric_constant": 4.093, "hse06_gap_between_levels_at_gamma_ev": 2.511, "failures": [], "structure_from_the_learned_potential": {"cubic_cell_side_angstrom": 11.012, "positions_angstrom": {"Ge": [[9.272, 2.753, 1.956], [1.193, 3.523, 8.408], [1.969, 7.06, 9.698], [0.291, 0.812, 7.124], [8.701, 5.724, 2.399], [1.514, 2.327, 4.769], [4.414, 5.924, 0.035], [1.198, 7.564, 3.886], [5.962, 1.968, 6.271], [5.692, 9.314, 4.039]], "In": [[3.57, 3.86, 6.48], [7.241, 4.614, 11.0], [0.53, 8.503, 6.968], [4.789, 0.259, 1.47], [6.117, 5.718, 4.823], [1.653, 10.787, 10.171], [2.103, 2.01, 1.559], [6.902, 8.198, 0.603], [3.786, 10.833, 6.68], [3.255, 8.711, 1.555], [0.555, 4.567, 0.652], [3.793, 7.665, 6.151], [8.117, 10.964, 2.098], [6.988, 10.284, 7.125], [10.732, 4.982, 5.614], [8.862, 2.317, 5.132], [9.194, 9.628, 9.603], [9.864, 6.315, 9.91], [3.068, 5.296, 3.214], [4.608, 9.007, 9.467], [4.066, 1.76, 9.412], [10.969, 10.819, 3.962], [10.603, 8.501, 1.178], [8.885, 8.151, 4.163]], "O": [[2.694, 10.803, 1.068], [3.322, 10.836, 8.888], [5.81, 3.469, 7.28], [4.873, 8.955, 7.476], [9.463, 5.054, 0.642], [5.495, 0.831, 7.767], [0.372, 4.562, 9.556], [7.655, 10.268, 0.153], [5.597, 1.327, 10.717], [5.194, 4.392, 0.023], [8.941, 7.946, 10.986], [10.878, 10.03, 10.826], [1.838, 7.227, 7.981], [2.966, 3.164, 8.348], [10.032, 7.947, 8.473], [7.138, 9.105, 2.972], [2.666, 8.548, 10.359], [9.983, 6.827, 6.165], [7.26, 6.217, 1.392], [7.952, 6.237, 3.991], [2.653, 3.599, 4.549], [3.05, 5.719, 9.936], [4.113, 2.113, 2.204], [4.286, 5.665, 5.975], [5.503, 7.764, 4.813], [10.197, 0.505, 5.791], [8.806, 1.516, 0.667], [1.485, 1.112, 3.482], [0.642, 6.834, 10.896], [8.12, 5.759, 9.017], [1.324, 4.408, 6.894], [0.806, 5.861, 3.999], [1.79, 1.26, 6.217], [2.445, 9.293, 6.134], [5.504, 7.12, 10.291], [4.28, 1.87, 5.748], [10.936, 3.007, 4.903], [2.145, 1.875, 10.472], [6.386, 0.895, 2.698], [7.079, 5.958, 6.7], [5.634, 10.449, 5.377], [5.097, 9.401, 0.458], [9.366, 4.201, 3.099], [1.317, 8.423, 2.342], [8.402, 0.313, 8.676], [9.854, 7.085, 2.567], [9.237, 1.451, 3.254], [2.252, 4.197, 1.655], [3.783, 6.652, 1.524], [7.641, 3.167, 9.499], [6.688, 3.048, 4.763], [9.085, 3.839, 6.571], [0.111, 2.118, 8.266], [7.539, 1.175, 6.251], [0.427, 10.37, 8.068], [7.423, 3.376, 1.731], [10.987, 2.714, 1.423], [7.427, 8.746, 8.555], [8.233, 8.914, 5.965], [5.087, 4.703, 3.305], [4.339, 9.755, 3.03], [0.167, 8.743, 4.786], [2.914, 7.284, 4.144], [9.722, 9.769, 2.753]], "Sn": [[7.574, 4.271, 7.758], [5.827, 2.863, 2.914], [8.33, 7.396, 7.33], [7.513, 1.222, 10.173]]}}, "structure_relaxed_by_dft": {"cubic_cell_side_angstrom": 10.981, "positions_angstrom": {"Ge": [[9.262, 2.743, 1.947], [1.186, 3.517, 8.392], [1.964, 7.036, 9.667], [0.268, 0.805, 7.111], [8.679, 5.696, 2.403], [1.529, 2.308, 4.765], [4.396, 5.883, 0.035], [1.187, 7.539, 3.868], [5.942, 1.965, 6.258], [5.674, 9.302, 4.028]], "In": [[3.556, 3.866, 6.467], [7.222, 4.601, 10.967], [0.532, 8.482, 6.948], [4.779, 0.26, 1.47], [6.1, 5.705, 4.811], [1.636, 10.78, 10.131], [2.104, 2.008, 1.55], [6.886, 8.164, 0.605], [3.757, 10.822, 6.671], [3.243, 8.69, 1.545], [0.57, 4.566, 0.662], [3.775, 7.655, 6.139], [8.099, 10.931, 2.082], [6.963, 10.264, 7.108], [10.687, 4.957, 5.572], [8.84, 2.303, 5.109], [9.172, 9.598, 9.572], [9.838, 6.288, 9.884], [3.061, 5.283, 3.208], [4.609, 8.997, 9.44], [4.06, 1.785, 9.404], [10.95, 10.79, 3.933], [10.573, 8.475, 1.173], [8.866, 8.128, 4.157]], "O": [[2.679, 10.784, 1.054], [3.316, 10.825, 8.866], [5.78, 3.472, 7.268], [4.863, 8.942, 7.45], [9.434, 5.02, 0.657], [5.492, 0.844, 7.769], [0.358, 4.562, 9.537], [7.63, 10.238, 0.135], [5.589, 1.309, 10.69], [5.175, 4.342, 0.009], [8.915, 7.913, 10.954], [10.848, 10.005, 10.797], [1.833, 7.192, 7.945], [2.958, 3.169, 8.326], [10.008, 7.918, 8.444], [7.117, 9.077, 2.953], [2.666, 8.526, 10.32], [9.941, 6.804, 6.13], [7.23, 6.196, 1.399], [7.932, 6.221, 3.989], [2.657, 3.593, 4.536], [3.028, 5.678, 9.908], [4.107, 2.115, 2.195], [4.275, 5.664, 5.964], [5.491, 7.75, 4.807], [10.158, 0.479, 5.769], [8.799, 1.512, 0.648], [1.507, 1.097, 3.468], [0.643, 6.819, 10.882], [8.086, 5.74, 9.007], [1.306, 4.398, 6.868], [0.81, 5.826, 3.96], [1.788, 1.235, 6.217], [2.424, 9.278, 6.127], [5.488, 7.08, 10.253], [4.255, 1.865, 5.737], [10.912, 2.973, 4.892], [2.127, 1.897, 10.431], [6.377, 0.889, 2.703], [7.049, 5.946, 6.69], [5.612, 10.444, 5.364], [5.091, 9.367, 0.462], [9.343, 4.174, 3.124], [1.314, 8.421, 2.336], [8.403, 0.312, 8.628], [9.84, 7.056, 2.561], [9.225, 1.431, 3.24], [2.281, 4.191, 1.629], [3.766, 6.631, 1.521], [7.613, 3.147, 9.463], [6.669, 3.047, 4.758], [9.055, 3.828, 6.55], [0.091, 2.117, 8.252], [7.526, 1.173, 6.234], [0.419, 10.334, 8.065], [7.409, 3.366, 1.729], [10.981, 2.709, 1.431], [7.391, 8.721, 8.541], [8.201, 8.902, 5.952], [5.078, 4.7, 3.286], [4.312, 9.74, 3.025], [0.162, 8.721, 4.775], [2.905, 7.276, 4.141], [9.694, 9.735, 2.74]], "Sn": [[7.548, 4.259, 7.736], [5.814, 2.86, 2.907], [8.302, 7.38, 7.309], [7.502, 1.212, 10.129]]}}, "run_times": ["r²SCAN response to a field in our DFT code, 4 runs (102 atoms): 28 to 34 s each on one H100."]}